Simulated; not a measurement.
{"formula": "MgPt5Sb", "space_group": "P4/mmm", "property": "plasma frequency and Fermi velocity", "method": {"name": "r²SCAN", "program": "The DFT code and BoltzTraP2 26.3.1", "known_error": "In our tests on 28 metals, its plasma frequencies missed the measured ones by 13% in the median and were mostly too high, most of all in the magnets Fe and FeSn, at 1.7 and 2.6 times the measured."}, "notes": ["BoltzTraP2 interpolated the bands from 2700 irreducible k-points. The sums over the Fermi surface are at 300 K, without spin–orbit coupling. The plasma frequency is Drude's, unscreened. All electrons are taken to have one mean free path λ, which isn't calculated. Correlations that make electrons heavier are left out."], "structure": {"cell": {"a": 3.955, "c": 7.584}, "sites": [["Mg", "1a", 0, 0, 0], ["Pt", "1c", 0.5, 0.5, 0], ["Pt", "4i", 0, 0.5, 0.2595], ["Sb", "1d", 0.5, 0.5, 0.5]], "relaxed_in": "r²SCAN", "starting_structure": "a calculated one from the Alexandria database"}, "values": {"plasma_frequency_eV": 4.43, "rms_fermi_velocity_1e5_m_per_s": 5.42, "resistivity_times_mean_free_path_1e-16_ohm_m2": 16.0, "lowest_plasma_frequency_eV": 4.43, "highest_plasma_frequency_eV": 4.44, "resistivity_times_mean_free_path_along_best_axis_1e-16_ohm_m2": 15.2, "resistivity_times_mean_free_path_along_worst_axis_1e-16_ohm_m2": 17.8}, "ground_state": {"method": "r²SCAN", "program": "dft", "energy_above_hull_meV_per_atom": 0, "magnetic_order": "none"}, "notes_on_the_results": {"notes": ["The plasma frequency is 4.43 eV in the ab plane and 4.44 along c, with a root mean square of 4.43. On their own k-mesh, these sums have 0.43 states per eV and atom at the Fermi level.", "The resistivity times λ is 15.2 × 10⁻¹⁶ Ω m² in the ab plane and 17.8 along c, with a harmonic mean of 16.0."]}, "run_times": {"this_property": ["r²SCAN single point with band energies, 2 runs (7 atoms, 384 k-points): 15 s (bands at 175 k-points) and 19 s (bands at 72 k-points) on 4 vCPUs (AMD EPYC).", "r²SCAN single point with band energies, 8 runs (7 atoms, 384 k-points): from 7 s (bands at 320 k-points) to 20 s (bands at 1,350 k-points) on 16 vCPUs (AMD EPYC), summing to 92 s.", "BoltzTraP2, band interpolation and Boltzmann transport, 5 runs (7 atoms, 5 bands): from 5 s (72 irreducible k-points) to 54 s (2,700 irreducible k-points) on 4 vCPUs (Intel Xeon), summing to 85 s.", "Together these used 32 vCPU-minutes."]}}